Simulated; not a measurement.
{"formula": "La5CoGa2", "space_group": "Pbam", "property": "relaxed structure and formation energy", "method": {"name": "r²SCAN", "program": "dft", "known_error": "On alloys and other crystals with few anions or none in our tests, it missed measured formation enthalpies by 0.05 eV per atom and volumes by 1.5% on average. Its competing phases and elements may have used any of our builds. Put on one zero, their energies agreed within 0.13 meV per atom in nine of ten, but about one magnetic run in fifty ended in another state."}, "notes": ["A learned potential took the relaxation's first steps, and DFT finished it. No distortion of lower symmetry was looked for, except any that an order of spins or orbitals brings, so the crystal may be unstable against one.", "The hull is built from a list of measured and predicted phases of these elements, in the same method. Most of those were relaxed by a learned potential and then loosely by DFT, which in a few left the potential's cell as it was.", "In our tests the cohesive energies of 22 transition metals missed by 0.4 eV per atom on average, and a compound carries its elements' errors in proportion.", "The states at the Fermi level are averaged over about 0.1 eV.", "A label such as La1 counts that element's sites, in the structure's order.", "The formation energy is relative to double hcp La, ferromagnetic fcc Co (lower in r²SCAN than its usual form) and α-Ga.", "Our list of phases has no other structure of this formula, so none was compared.", "r²SCAN puts the magnetic metals Cr, Fe and Co too low in energy beside many of their compounds, so one that has been made can seem unstable, most of all where that element is among its competing phases. In our tests, the formation energies of CoSb, Co₂P, Zr₂Co, HfCo₂, FeGe, FeSi and Cr₃Si lay about 0.1 to 0.2 eV per atom above measured ones, but those of Pt's alloys with Cr or Fe (CrPt₃, FePt, FePt₃ and Fe₃Pt) lay about as far below."], "values": {"formation_energy_eV_per_atom": -0.368, "energy_above_hull_meV_per_atom": 25, "cohesive_energy_eV_per_atom": 4.13, "band_gap_eV": 0.0, "states_at_fermi_level_per_eV_per_atom": 0.81, "unenhanced_sommerfeld_coefficient_mJ_per_K2_per_mol_of_atoms": 1.9, "density_g_per_cm3": 6.4, "volume_Å3_per_atom": 28.94, "magnetic_order": "none", "dimensions_of_bonding": 3, "is_polar": false, "nearest_neighbours_Å": {"La–Co": 2.53, "La–Ga": 3.15}, "neighbours": {"La1": "4 Ga at 3.15 Å and 8 La (4 at 3.63, 2 at 3.76 and 2 at 3.78 Å)", "La2": "1 Co at 2.53 Å, 4 Ga (2 at 3.39 and 2 at 3.40 Å) and 8 La at 3.76 to 4.02 Å", "La3": "2 Co at 2.98 Å, 3 Ga (1 at 3.19, 1 at 3.37 and 1 at 3.42 Å) and 9 La at 3.52 to 4.02 Å", "Co": "6 La (2 at 2.53 and 4 at 2.98 Å, the nearest two 180° apart) [octahedron, uneven bonds, angles 72 to 108°]", "Ga": "9 La at 3.15 to 3.42 Å"}, "lowest_mixture_of_other_formulas": [{"formula": "La8CoGa3", "space_group": "P6_3mc", "share_of_atoms": 0.5, "formation_energy_eV_per_atom": -0.391, "structure_is_by_analogy": true}, {"formula": "La5Ga3", "space_group": "P4/ncc", "share_of_atoms": 0.333, "formation_energy_eV_per_atom": -0.557, "structure_is_from": "the Materials Project"}, {"formula": "LaCo", "space_group": "P6_3/mmc", "share_of_atoms": 0.167, "formation_energy_eV_per_atom": -0.07, "structure_is_from": "our own calculations"}], "energy_above_that_mixture_meV_per_atom": 25}, "structure": {"cell": {"a": 8.171, "b": 11.788, "c": 4.807}, "sites": [["La", "2a", 0, 0, 0], ["La", "4g", 0.1322, 0.3055, 0], ["La", "4h", 0.1853, 0.5761, 0.5], ["Co", "2c", 0, 0.5, 0], ["Ga", "4h", 0.078, 0.8366, 0.5]], "relaxed_in": "r²SCAN", "before_relaxation": {"source": "a calculated one from the Alexandria database", "space_group": "Pbam", "cell": {"a": 8.126, "b": 11.914, "c": 4.774}, "sites": [["La", "2a", 0, 0, 0], ["La", "4g", 0.1345, 0.3016, 0], ["La", "4h", 0.1841, 0.574, 0.5], ["Co", "2c", 0, 0.5, 0], ["Ga", "4h", 0.0778, 0.8356, 0.5]]}}, "notes_on_the_results": {"notes": ["The relaxed crystal is itself among the listed phases, one from Alexandria.", "No lower state came from starting with parallel or opposed spins."]}, "run_times": {"relaxation_and_ground_state": ["The learned potential PET-OMat, first guess at the structure, which DFT may not use (16 atoms): 12 s on 4 vCPUs (AMD EPYC).", "r²SCAN single point, 2 runs (16 atoms): 40 s (96 k-points, light settings) and 64 s (24 k-points, spin-polarised) on 4 vCPUs (AMD EPYC).", "r²SCAN single point, 9 runs (16 atoms): from 21 s (192 k-points) to 50 s (96 k-points, spin-polarised, light settings) on 16 vCPUs (AMD EPYC), summing to 4.8 min.", "r²SCAN relaxation (16 atoms, 96 k-points, 6 steps): 27 s on 16 vCPUs (AMD EPYC).", "r²SCAN single point with band energies (16 atoms, 96 k-points, bands at 126 k-points): 40 s on 16 vCPUs (AMD EPYC).", "Together these used 1.7 vCPU-hours."]}}